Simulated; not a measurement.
{"formula": "Ni2TaAl", "space_group": "Fm-3m", "property": "relaxed structure and ground state", "method": {"name": "HSEsol", "program": "dft", "in_general": "The crystal is relaxed with density functional theory in a plane-wave PAW code, using HSEsol, a hybrid of PBEsol with a quarter of exact exchange at short range, with spin. DFT starts from a learned potential's guess (PET-MAD or PET-OMat) where that lies near the starting structure, and from the starting structure too where the guess goes far. A few collinear magnetic orders are tried wherever a moment survives, and the relaxation keeps the starting symmetry unless such an order lowers it. All this is at 0 K, for perfectly ordered crystals, without zero-point energy, spin–orbit coupling, a Hubbard U or long-range dispersion forces. Here r²SCAN relaxes each crystal first and searches its magnetic orders. HSEsol then relaxes it again on a coarser k-mesh, and its energy is corrected to the usual mesh by the change that r²SCAN shows between the two. In HSE06, where we tested it, that leaves an error of about 2 meV per atom in an insulator, and up to 20 in a metal. Where both functionals give a crystal no moments and a gap of over 0.15 eV, and r²SCAN shows that the coarser mesh displaces its structure, that is corrected in the same way.", "caveats": ["Elemental Ni's magnetic order and energy are in doubt, since its d orbitals have several states. In our tests in HSE06, a ferromagnet of lower symmetry lay 0.05 eV per atom below the cubic one that was compared.", "HSEsol keeps HSE06's screening length, which HSE06's authors chose partly by its agreement with 13 solids' measured band gaps."]}, "notes": ["HSEsol began from r²SCAN's result, and ran on a coarser k-mesh. Its energy is corrected to the usual mesh by the change that r²SCAN shows between the two, which in a metal leaves it uncertain by 5 to 20 meV per atom.", "Elemental Ni's magnetic order and energy are in doubt, since its d orbitals have several states. In our tests in HSE06, a ferromagnet of lower symmetry lay 0.05 eV per atom below the cubic one that was compared."], "values": {"volume_Å3_per_atom": 12.77, "density_g_per_cm3": 10.58, "formation_energy_eV_per_atom": -0.512, "band_gap_eV": 0.0, "magnetic_order": "none"}, "structure": {"cell": {"a": 5.89}, "sites": [["Ni", "8c", 0.25, 0.25, 0.25], ["Ta", "4a", 0, 0, 0], ["Al", "4b", 0.5, 0.5, 0.5]], "relaxed_in": "HSEsol", "starting_structure": "a calculated one from the Materials Project", "before_relaxation": {"space_group": "Fm-3m", "cell": {"a": 5.935}, "sites": [["Ni", "8c", 0.25, 0.25, 0.25], ["Ta", "4a", 0, 0, 0], ["Al", "4b", 0.5, 0.5, 0.5]]}}, "notes_on_the_results": {"notes": ["Relaxed Ni₂TaAl: space group Fm-3m, 4 atoms in the primitive cell, 12.77 Å³ per atom, 10.58 g/cm³", "Neighbours: Ni has 4 Al at 2.55 Å, 4 Ta at 2.55 Å and 6 Ni at 2.94 Å. Ta has 8 Ni at 2.55 Å and 6 Al at 2.94 Å. Al has 8 Ni at 2.55 Å and 6 Ta at 2.94 Å.", "Formation energy: −0.512 eV per atom, from ferromagnetic fcc Ni (space group Fm-3m), bcc Ta (space group Im-3m) and fcc Al (space group Fm-3m).", "Magnetism: no moments. No lower state with moments came from a search in r²SCAN, or from a start with high spins in HSEsol.", "r²SCAN had relaxed the crystal to 13.07 Å³ per atom.", "Band gap (HSEsol): none, so it is a metal."]}, "run_times": {"this_calculation": ["r²SCAN single point, 13 runs: from 3 s (4 atoms, 9×9×9 k-mesh, light settings) to 18 s (4 atoms, 16×16×16 k-mesh) on 4 vCPUs, summing to 82 s.", "r²SCAN relaxation, 2 runs (4 atoms, 5 steps): 10 s (9×9×9 k-mesh) and 11 s (16×16×16 k-mesh) on 4 vCPUs.", "HSEsol single point, 3 runs (4 atoms, 432 k-points): from 13 s to 30 s (spin-polarised) on 16 vCPUs (AMD EPYC), summing to 68 s.", "HSEsol relaxation (4 atoms, 432 k-points, 4 steps): 47 s on 16 vCPUs (AMD EPYC).", "Together these used 38 vCPU-minutes."]}}